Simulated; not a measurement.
{"formula": "Ba2PaO3N", "space_group": "Immm", "property": "spin–orbit splittings at the band edges", "method": {"name": "r²SCAN with spin–orbit coupling", "program": "dft", "known_error": "In our tests on 11 semiconductors with no atom heavier than tellurium, r²SCAN's split-off energies were typically 5% under the measured ones (in Carrier and Wei, arXiv:cond-mat/0403409), while its gaps are usually too narrow, and its spin splittings have had only one test against measurement (Sakano et al., arXiv:1205.3005)."}, "notes": ["The bands, and so the gap, were made self-consistent with spin–orbit coupling, with no atom moved.", "The crystal has an inversion, which with time reversal keeps every level twofold, so no band's spins are split.", "Coordinates of k are in the reciprocal axes of the conventional cell.", "The remaining notes are on the crystal's structure and ground state.", "Few compounds of Pa have been made, so a missing competing phase is likelier than usual.", "Where empty 5f levels set the gap, that in r²SCAN can be far narrower than a hybrid functional's, and we haven't tested it against measurement.", "With spin–orbit coupling a gap in r²SCAN is usually too narrow, so it needn't be nearer the real one than the gap without."], "values": {"r²SCAN_gap_without_the_coupling_eV": 2.0, "r²SCAN_gap_with_the_coupling_eV": 1.82, "valence_top_at": "zone-boundary point k = (0, 0, 1)", "conduction_bottom_at": "zone-boundary point k = (0, 0, 1)", "valence_spin_splitting_meV": 0, "valence_spin_splitting_coefficient_α_eV_Å": 0, "conduction_spin_splitting_meV": 0, "conduction_spin_splitting_coefficient_α_eV_Å": 0}, "structure": {"cell": {"a": 4.38, "b": 4.467, "c": 13.599}, "sites": [["Ba", "4i", 0, 0, 0.3526], ["Pa", "2a", 0, 0, 0], ["O", "2d", 0.5, 0, 0.5], ["O", "4i", 0, 0, 0.1635], ["N", "2b", 0, 0.5, 0.5]], "relaxed_in": "r²SCAN", "starting_structure": "a calculated one from the Alexandria database"}, "ground_state": {"method": "r²SCAN", "program": "dft", "energy_above_hull_meV_per_atom": 0, "magnetic_order": "none"}, "notes_on_the_results": {"notes": ["Without the coupling, neither edge is a threefold level that lies clear of the other bands, so no split-off energy is given."]}, "run_times": {"this_property": ["r²SCAN+SOC single point with band energies (7 atoms, 64 k-points, with a search for the band edges over many further k-points): 6 s on 16 vCPUs (AMD EPYC)."]}}